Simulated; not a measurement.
{"formula": "BiMnSbO6", "space_group": "P-31c", "property": "magnetic ordering temperature, exchange couplings and magnons", "method": {"name": "r²SCAN+U (U = 1.7 eV on Mn) fit to collinear orders' energies, with a classical Monte Carlo", "program": "The DFT code and UppASD 6.0.2", "known_error": "On oxides and fluorides with a U it was mostly too low, and came within a quarter of the measured ordering temperature for 7 of 9 in our first test but only 1 of 11 in a second, where it gave 0.1 to 2 times the measured one, and it was far too high for a ferromagnetic iodide."}, "notes": ["These values belong to the calculated collinear order, which may well not be the real one, and another order would have others.", "The couplings are from the energies of collinear orders, with the relaxed crystal held. 10 runs were made, in cells of up to 36 atoms. The k-meshes have 24 to 48 points.", "The model leaves out anisotropy, which can hold a collinear order against a small gain.", "The Curie–Weiss temperature is much rougher than an ordering temperature, and can have the wrong sign where couplings compete.", "A coupling's neighbours are the number of such pairs that an atom of its first site has, on average.", "With the same couplings, quantum spins S would have mean-field and Curie–Weiss temperatures (S + 1)/S times as large as these classical ones.", "With a U the couplings and magnons may still be too strong. Classical spins order too low, which can hide that in the temperature.", "The values leave out spin–orbit coupling.", "The remaining notes are on the crystal's structure and ground state.", "In our tests on oxides, the gap in r²SCAN with a U missed measured ones by 0.5 eV on average, and was about as often too wide as too narrow.", "With spin–orbit coupling a gap in r²SCAN+U is usually too narrow, so it needn't be nearer the real one than the gap without.", "r²SCAN+U can choose the wrong magnetic order, or give one to a crystal that really has none."], "caution": "Some of these results are doubtful; see the notes after them.", "values": {"neel_temperature_K": null, "mean_field_temperature_K": null, "curie_weiss_temperature_K": -30, "model_keeps_the_order": false, "magnon_bandwidth_meV": null, "mean_spins_with_what_they_induce_μB": {"Mn": 3.0}, "chief_couplings": [{"pair": "Mn–Mn", "distance_Å": 5.14, "neighbours": 6, "spins": "67% opposed", "J_meV": -1.13}, {"pair": "Mn–Mn", "distance_Å": 5.8, "neighbours": 6, "spins": "67% opposed", "J_meV": -0.2}, {"pair": "Mn–Mn", "distance_Å": 7.75, "neighbours": 6, "spins": "parallel", "J_meV": 0.03}]}, "structure": {"cell": {"a": 5.138, "c": 9.971}, "sites": [["Bi", "2b", 0, 0, 0], ["Mn", "2c", "1/3", "2/3", 0.25], ["Sb", "2d", "2/3", "1/3", 0.25], ["O", "12i", 0.0112, 0.3765, 0.1426]], "relaxed_in": "r²SCAN+U (U = 1.7 eV on Mn)", "starting_structure": "a guess, made by putting other elements into another crystal's structure, and relaxing or resizing it with learned potentials"}, "ground_state": {"method": "r²SCAN+U", "program": "dft", "energy_above_hull_meV_per_atom": 0, "magnetic_order": "antiferromagnetic"}, "notes_on_the_results": {"notes": ["They are fitted to E = −Σ J e·e over pairs of unit vectors, so a positive J favours parallel spins. There are 3 couplings, out to 7.7 Å, which take in those of longer bonds. The fit misses the energies by 0.02 meV per spin, where those energies span 5.3 meV per spin.", "All of one atom's couplings add up to: Mn +2.85 meV. In such a sum each counts as positive where it favours this order. In the model, parallel spins lie 5.3 meV per spin above this order, with the structure held.", "Cooled in UppASD, the model ends in a spiral or canted state, 0.30 meV per spin below this order. That gain is 17.4% of the cooled state's energy. In that state the Mn–Mn pairs at 5.14 Å that are parallel in this order have a mean cosine of −0.60, and the Mn–Mn pairs at 5.14 Å that are opposed in this order have a mean cosine of −0.44.", "In a classical Monte Carlo (UppASD) the cooled state orders at 4.4 K, against 13 K in mean field. Since that state isn't the collinear order that was calculated, neither of its temperatures is given as a value.", "The remaining notes are on the crystal's structure and ground state.", "The ground state's band edges weren't searched for again with spin–orbit coupling, so its gap with that may be too wide."]}, "run_times": {"this_property": ["r²SCAN+U single point, 8 runs (36 atoms, spin-polarised): from 13 s to 28 s (both of those: 24 k-points) on 16 vCPUs, summing to 2.2 min.", "r²SCAN+U single point, 2 runs (18 atoms, 48 k-points, spin-polarised): 13 to 18 s each on 4 vCPUs (AMD EPYC).", "UppASD, classical Heisenberg Monte Carlo temperature scan with the model's ground state (4 spins and 36 couplings per cell, supercells of some thousands of spins): 36 s on 16 vCPUs (AMD EPYC).", "Together these used 47 vCPU-minutes."]}}